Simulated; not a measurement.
{"formula": "C2H8Mn2N2Se2", "space_group": "Pbca", "property": "orbital make-up of the electronic states", "method": {"name": "r²SCAN+rVV10, with Löwdin's projections of the states", "program": "our DFT code", "known_error": "In our tests on 61 crystals, our DFT code and VASP agreed within 0.05 eV on a centre and 1 point on a share nine times in ten, but another choice of orbitals often changes a share by 10 to 60% of itself, and typically moves a centre by 0.1 eV, or by 0.3 for an early metal's d and 0.7 for a metal's p."}, "notes": ["Our DFT code projects the states on free atoms' orbitals, made orthogonal by Löwdin's method, and our own script averages over energy, so counts and shares are approximate.", "A shell's centre is the mean energy of the middle 80% of its filled states, over all its element's atoms, and its marks are the means around their 10% and 90% points. Its count includes its share of the bonds, so a formally empty shell has one too.", "Energies are from the valence-band top, and states are counted down to −12 eV. A shell may have gaps between its marks, so its centre is a mean and needn't be a level. Weight in a distant band can pull a mark far out, and the centre too.", "The shares of the highest filled and the lowest empty state are means over any states that are degenerate with them. Those within 0.3 eV can differ, since a flatter band nearby can outweigh that state.", "The rest of the states lies in shells that aren't named, such as most elements' outer s, or in no orbital, as between the atoms. Most metals' empty p shells aren't projected on, so their neighbours' counts and shares take in part of that weight.", "These states are calculated without spin–orbit coupling, which would split Se 4p.", "The remaining notes are on the crystal's structure and ground state.", "A non-collinear magnetic order, of which none was calculated, may be lower.", "Without a U, the gap in r²SCAN+rVV10 of a compound with moments on an open d shell can be several times too narrow.", "r²SCAN+rVV10 can choose the wrong magnetic order, or give one to a crystal that really has none."], "caution": "Some of these results are doubtful; see the notes after them.", "structure": {"cell": {"a": 6.566, "b": 17.545, "c": 6.613}, "sites": [["N", "8c", 0.0159, 0.1071, 0.038], ["H", "8c", 0.0449, 0.1093, 0.1899], ["H", "8c", 0.0433, 0.0339, 0.7907], ["H", "8c", 0.1374, 0.617, 0.4765], ["H", "8c", 0.2267, 0.0201, 0.9823], ["Mn", "8c", 0.1572, 0.2031, 0.8866], ["C", "8c", 0.065, 0.0316, 0.9548], ["Se", "8c", 0.0275, 0.1747, 0.5381]], "relaxed_in": "r²SCAN+rVV10", "starting_structure": "a measured one from the Crystallography Open Database"}, "values": {"filled_shells": {"N 2p": {"electrons_per_atom": 4.0, "centre_eV": -6.42, "lower_mark_eV": -9.5, "upper_mark_eV": -2.5}, "H 1s": {"electrons_per_atom": 0.6, "centre_eV": -6.76, "lower_mark_eV": -10.7, "upper_mark_eV": -4.2}, "Mn 3d": {"electrons_per_atom": 5.3, "centre_eV": -2.34, "lower_mark_eV": -3.6, "upper_mark_eV": -0.6}, "C 2p": {"electrons_per_atom": 2.9, "centre_eV": -6.65, "lower_mark_eV": -9.6, "upper_mark_eV": -3.9}, "Se 4p": {"electrons_per_atom": 5.1, "centre_eV": -2.1, "lower_mark_eV": -3.6, "upper_mark_eV": -0.4}}, "shares_within_0.3_eV_of_the_valence_band_top_percent": {"Se 4p": 53, "Mn 3d": 36, "N 2p": 5, "H 1s": 1, "C 2p": 1, "the rest": 4}, "shares_within_0.3_eV_of_the_conduction_band_bottom_percent": {"Mn 3d": 80, "Se 4p": 3, "H 1s": 2, "C 2p": 1, "N 2p": 1, "the rest": 14}, "shares_of_the_highest_filled_state_percent": {"Se 4p": 61, "Mn 3d": 33, "N 2p": 1, "C 2p": 1, "H 1s": 1, "the rest": 3}, "shares_of_the_lowest_empty_state_percent": {"Mn 3d": 83, "Se 4p": 1, "H 1s": 1, "N 2p": 1, "C 2p": 1, "the rest": 13}}, "ground_state": {"method": "r²SCAN+rVV10", "program": "our DFT code", "energy_above_hull_meV_per_atom": 59, "magnetic_order": "antiferromagnetic"}, "notes_on_the_results": {"notes": ["What a shell has below the lowest energy that is counted, as in the 2s bands of N, O and F, is left out, so its count can be short. That limit may run through a band here, so the marks and centres of H 1s may depend on it."]}, "run_times": {"this_property": ["Our DFT code, r²SCAN+rVV10 single point with density of states (64 atoms, 48 k-points, 324-point k-mesh for the density of states, spin-polarised): 13 min on 16 vCPUs (AMD EPYC)."]}}